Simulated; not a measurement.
{"material": "amorphous SiO₂/largely crystalline HfO₂ with an oxide layer of 50% Eu and 50% Rb", "family": "dipole layers between amorphous silica and largely crystalline hafnia", "design": {"dopant": "Eu", "codopant": "Rb", "share": 50}, "added_cations_1e14_per_cm2": {"Eu": 3.63, "Rb": 3.63}, "method": "Learned potentials made this structure. NEP89 quenched the two films, and PET-MAD relaxed them, and then, with every mass set to 25 u, melted the middle of the stack at 5000 K, held it at 3200 K for 4.5 ps, cooled it to 1400 K in 9 ps and then to 100 K, and relaxed it. r²SCAN in VASP at 420 eV (PAW, Γ point, dipole correction) then relaxed it for up to 12 steps, towards 0.12 eV/Å. Atoms tagged 0 stayed where the potentials put them, and those tagged 2 moved as one body. A threshold shift is the vacuum step of a blank, which is the same stack with a layer of HfO₂, less this stack's. The learned potential is poor for open 4f shells, so it melted Y in place of Eu, and only the DFT relaxation tells the two apart. There Eu is trivalent, with its 4f electrons held in the core, so their levels are left out of the gap. Our DFT code has no PAW file of Eu, Gd or Yb with 4f in the core, so VASP calculated these cells. The undoped ones are our DFT code's.", "check_against_measurements": "This method missed its check: for six elements, differences between mean shifts were 0.32 V off, where 0.25 was allowed and predicting no change gives 0.44. That supports a large change's direction, and not its size. The other quantities are unchecked. No measured shift was compared for Eu. No measured shift was compared for Rb.", "limits": "There is no silicon channel, gate metal or fixed charge, and the layer was put at the interface by hand. The potentials have no explicit long-range electrostatics. PET-MAD's energies favour large dipoles more than r²SCAN's do, so it probably exaggerates differences between layers. The slab's free faces can set its gap. The melt's height is fixed by an assumed volume for each oxide, which the added thickness mostly repeats.", "note": "This is one small glass. Its step scatters from glass to glass by 0.6 to 1.2 V, depending on the layer, so only the mean of many is a prediction. A state's shares are of its weight inside VASP's PAW spheres, and another division would give other shares.", "zero_of_the_shifts": "The blank only adds HfO₂ to HfO₂, which should shift nothing, yet its vacuum step lies 0.26 ± 0.05 V from that of the stack with no layer, for an unknown cause. So the zero of these shifts is unsure by about that much, and those from the blank were mostly more negative than the measured ones.", "threshold_shift_of_all_cells_V": {"mean": -1.35, "standard_error": 0.097, "cells": 124, "mean_from_the_stack_with_no_layer": -1.085}, "r2SCAN": {"vacuum_step_hafnia_less_silica_eV": -1.139, "slab_gap_eV": 3.938, "highest_filled_state_shares": {"O": 0.92, "Si": 0.0, "Hf": 0.04, "Eu": 0.04, "Rb": 0.0}, "lowest_empty_state_shares": {"O": 0.15, "Si": 0.0, "Hf": 0.84, "Eu": 0.0, "Rb": 0.0}, "threshold_shift_V": -0.23, "largest_force_left_eV_per_angstrom": 0.075, "dopants": {"Eu": {"effective_coordination_number": 5.02, "oxygen_bond_angstrom": 2.31, "share_of_its_oxygens_on_Si": 0.35, "share_of_its_oxygens_on_Hf": 0.65}, "Rb": {"effective_coordination_number": 6.11, "oxygen_bond_angstrom": 2.989, "share_of_its_oxygens_on_Si": 0.71, "share_of_its_oxygens_on_Hf": 0.52}}, "Si_O_Si_bridges": 42, "oxygens_on_one_Si": 12, "O_O_bonds": 0}, "structure_from_the_learned_potentials": {"cell_angstrom": [10.5, 10.5, 29.0], "elements": "O O Si O O O O Si Si O O Si O O O Si O O Si Si Si O O Si O O O Si O O Si Si O O O O O Si Si O O O Si Si O O Si O O Si O O O O O O O O O Si O Si Si O O O O Si Si O O Si Hf O O O Hf Hf O O O Hf O Hf O Hf Hf O O Hf Hf O O O O Hf O O O O Hf Hf O Hf Hf O O O O O O O O O Hf Hf Hf Hf O O O O O Hf O O Hf O O O O Hf O O O Hf Hf O O O Hf O O O O Eu Eu Rb O Eu O Eu O Rb O Rb O O Rb O", "tags": "1000101110101100011011011111001100111011010100010001010111100101000010001122121211112122222221222112121221121122111212221221111111121222112212211111111111111111", "positions_angstrom": [[9.776, 2.548, 10.549], [0.514, 7.755, 7.846], [7.578, 5.099, 5.885], [5.448, 2.96, 7.239], [10.106, 0.009, 10.934], [6.96, 9.418, 5.668], [9.505, 6.217, 9.301], [8.196, 2.802, 10.862], [2.641, 0.542, 9.287], [1.35, 4.02, 5.301], [9.624, 8.214, 11.743], [0.034, 3.964, 6.285], [1.29, 1.407, 9.384], [0.773, 6.175, 16.083], [3.249, 5.728, 5.531], [6.077, 6.374, 8.139], [7.47, 6.648, 5.311], [1.776, 6.116, 9.51], [10.269, 1.192, 9.845], [3.808, 7.034, 6.295], [10.412, 5.494, 14.903], [7.779, 2.837, 12.403], [5.039, 7.69, 5.466], [3.319, 0.567, 15.79], [8.287, 6.015, 11.723], [7.8, 9.509, 10.144], [7.382, 1.63, 10.138], [4.22, 3.9, 11.124], [6.71, 7.757, 7.572], [0.316, 5.029, 7.476], [6.847, 0.228, 9.596], [9.733, 6.686, 12.226], [4.504, 6.445, 7.669], [2.979, 3.756, 7.372], [4.922, 0.536, 15.815], [3.024, 0.173, 10.838], [7.873, 4.141, 10.018], [4.164, 3.02, 8.196], [8.158, 5.711, 10.051], [8.061, 10.151, 12.729], [4.05, 3.232, 5.048], [2.702, 4.456, 11.322], [5.555, 2.891, 5.633], [8.817, 9.617, 11.447], [9.461, 0.794, 8.479], [3.743, 1.508, 8.604], [9.966, 0.881, 6.949], [5.412, 0.034, 10.3], [0.534, 10.145, 6.637], [2.902, 4.169, 5.781], [2.411, 9.718, 8.376], [6.67, 6.361, 9.664], [6.595, 4.036, 5.121], [4.371, 2.327, 11.543], [0.008, 2.388, 6.673], [2.659, 9.562, 15.672], [4.932, 0.128, 12.861], [5.232, 4.775, 12.012], [2.674, 7.097, 11.945], [0.559, 6.25, 8.487], [9.084, 4.483, 5.719], [4.467, 0.709, 11.463], [1.488, 8.949, 7.291], [4.537, 3.903, 9.506], [8.576, 0.774, 6.139], [6.12, 1.372, 5.458], [6.996, 5.216, 7.42], [7.029, 0.372, 6.394], [1.97, 5.925, 11.172], [2.605, 8.134, 6.405], [6.599, 0.377, 8.018], [6.583, 7.89, 5.947], [1.195, 2.77, 15.064], [0.263, 3.932, 19.188], [6.437, 5.574, 23.944], [1.518, 0.326, 22.138], [7.364, 4.138, 16.34], [2.629, 9.073, 22.42], [9.86, 6.657, 13.838], [9.295, 3.824, 21.939], [5.349, 8.899, 20.079], [8.692, 3.78, 19.354], [10.494, 9.822, 16.638], [1.659, 2.508, 18.613], [3.995, 2.076, 23.908], [1.705, 9.419, 17.473], [0.043, 0.322, 23.525], [4.048, 0.326, 21.944], [9.244, 2.075, 23.899], [2.632, 2.076, 22.429], [7.879, 5.573, 22.416], [9.242, 5.578, 23.895], [6.439, 9.069, 23.944], [2.486, 1.037, 17.224], [1.186, 2.074, 23.952], [5.294, 0.32, 23.529], [4.046, 3.823, 21.945], [9.05, 4.825, 15.451], [8.194, 8.877, 20.343], [6.764, 3.821, 22.137], [6.751, 7.431, 19.655], [5.292, 7.321, 23.522], [2.645, 9.108, 20.409], [5.293, 3.822, 23.53], [7.881, 2.073, 22.422], [3.804, 9.482, 18.22], [2.785, 1.824, 20.188], [1.515, 3.824, 22.138], [2.317, 7.433, 17.808], [7.646, 0.178, 15.806], [9.293, 7.322, 21.933], [6.765, 0.322, 22.134], [7.931, 5.623, 20.275], [6.44, 5.554, 15.266], [9.259, 0.945, 16.728], [0.04, 3.824, 23.527], [3.623, 7.629, 19.453], [2.629, 5.575, 22.422], [1.185, 5.576, 23.946], [9.297, 0.327, 21.937], [8.115, 0.154, 18.304], [4.043, 7.321, 21.938], [6.438, 2.07, 23.948], [4.12, 0.173, 19.875], [1.305, 3.598, 16.824], [0.114, 1.178, 18.639], [9.304, 0.136, 19.81], [5.321, 1.422, 19.0], [1.927, 6.306, 20.0], [10.086, 6.401, 18.625], [8.763, 2.892, 17.462], [0.04, 7.323, 23.519], [8.297, 2.077, 20.29], [1.512, 7.324, 22.127], [3.995, 9.071, 23.894], [7.879, 9.072, 22.414], [0.115, 7.374, 20.194], [5.05, 6.184, 19.563], [6.763, 7.323, 22.127], [1.187, 9.07, 23.944], [1.295, 5.486, 17.993], [9.244, 9.074, 23.89], [3.994, 5.576, 23.9], [6.685, 8.051, 17.852], [0.257, 9.133, 19.392], [4.907, 3.841, 19.495], [6.138, 10.202, 17.5], [8.61, 7.868, 16.026], [10.131, 1.695, 15.072], [6.721, 0.932, 13.984], [0.842, 4.44, 14.093], [6.879, 4.608, 13.348], [0.396, 5.778, 11.629], [1.495, 9.605, 13.045], [2.732, 1.581, 14.654], [3.554, 6.81, 14.985], [2.995, 4.182, 18.588], [6.758, 4.173, 18.316], [5.186, 7.899, 11.493], [6.78, 2.931, 14.922]]}, "structure_after_r2SCAN": {"cell_angstrom": [10.5, 10.5, 29.0], "elements": "O O Si O O O O Si Si O O Si O O O Si O O Si Si Si O O Si O O O Si O O Si Si O O O O O Si Si O O O Si Si O O Si O O Si O O O O O O O O O Si O Si Si O O O O Si Si O O Si Hf O O O Hf Hf O O O Hf O Hf O Hf Hf O O Hf Hf O O O O Hf O O O O Hf Hf O Hf Hf O O O O O O O O O Hf Hf Hf Hf O O O O O Hf O O Hf O O O O Hf O O O Hf Hf O O O Hf O O O O Eu Eu Rb O Eu O Eu O Rb O Rb O O Rb O", "tags": "1000101110101100011011011111001100111011010100010001010111100101000010001122121211112122222221222112121221121122111212221221111111121222112212211111111111111111", "positions_angstrom": [[9.785, 2.545, 10.569], [0.514, 7.755, 7.846], [7.578, 5.099, 5.885], [5.448, 2.96, 7.239], [10.106, 0.01, 10.929], [6.96, 9.418, 5.668], [9.504, 6.201, 9.282], [8.2, 2.774, 10.877], [2.635, 0.547, 9.275], [1.35, 4.02, 5.301], [9.685, 8.197, 11.671], [0.034, 3.964, 6.285], [1.285, 1.412, 9.368], [0.715, 6.08, 16.043], [3.249, 5.728, 5.531], [6.077, 6.374, 8.139], [7.47, 6.648, 5.311], [1.799, 6.11, 9.481], [10.271, 1.196, 9.845], [3.808, 7.034, 6.295], [10.395, 5.428, 14.819], [7.772, 2.776, 12.416], [5.039, 7.69, 5.466], [3.279, 0.503, 15.706], [8.324, 6.026, 11.691], [7.833, 9.472, 10.085], [7.417, 1.595, 10.133], [4.249, 3.867, 11.118], [6.71, 7.757, 7.572], [0.316, 5.029, 7.476], [6.864, 0.2, 9.591], [9.783, 6.676, 12.17], [4.504, 6.445, 7.669], [2.979, 3.756, 7.372], [4.881, 0.494, 15.729], [3.016, 0.164, 10.813], [7.871, 4.123, 10.045], [4.164, 3.02, 8.196], [8.162, 5.693, 10.036], [8.028, 10.051, 12.672], [4.05, 3.232, 5.048], [2.716, 4.399, 11.276], [5.555, 2.891, 5.633], [8.837, 9.576, 11.401], [9.461, 0.794, 8.479], [3.743, 1.508, 8.604], [9.966, 0.881, 6.949], [5.434, 0.004, 10.304], [0.534, 10.145, 6.637], [2.902, 4.169, 5.781], [2.411, 9.718, 8.376], [6.677, 6.347, 9.658], [6.595, 4.036, 5.121], [4.416, 2.29, 11.534], [0.008, 2.388, 6.673], [2.629, 9.49, 15.614], [4.864, 0.048, 12.846], [5.24, 4.758, 12.008], [2.743, 7.04, 11.91], [0.559, 6.25, 8.487], [9.084, 4.483, 5.719], [4.457, 0.668, 11.45], [1.488, 8.949, 7.291], [4.57, 3.889, 9.501], [8.576, 0.774, 6.139], [6.12, 1.372, 5.458], [6.996, 5.216, 7.42], [7.029, 0.372, 6.394], [2.014, 5.881, 11.132], [2.605, 8.134, 6.405], [6.599, 0.377, 8.018], [6.583, 7.89, 5.947], [1.162, 2.708, 14.959], [0.251, 3.862, 19.081], [6.382, 5.562, 23.841], [1.463, 0.314, 22.035], [7.358, 4.123, 16.333], [2.574, 9.061, 22.317], [9.911, 6.644, 13.781], [9.24, 3.813, 21.836], [5.282, 8.868, 19.98], [8.68, 3.758, 19.292], [10.476, 9.798, 16.562], [1.633, 2.454, 18.495], [3.939, 2.064, 23.805], [1.67, 9.366, 17.404], [-0.013, 0.311, 23.422], [3.993, 0.315, 21.841], [9.188, 2.064, 23.796], [2.577, 2.064, 22.326], [7.824, 5.562, 22.313], [9.186, 5.567, 23.792], [6.383, 9.057, 23.841], [2.461, 0.987, 17.135], [1.13, 2.062, 23.849], [5.238, 0.309, 23.426], [3.99, 3.811, 21.842], [8.993, 4.757, 15.261], [8.103, 8.894, 20.264], [6.709, 3.81, 22.034], [6.705, 7.391, 19.604], [5.237, 7.309, 23.419], [2.585, 9.088, 20.318], [5.238, 3.81, 23.427], [7.825, 2.061, 22.319], [3.736, 9.438, 18.151], [2.748, 1.81, 20.09], [1.46, 3.812, 22.036], [2.252, 7.384, 17.748], [7.658, 0.137, 15.752], [9.237, 7.311, 21.83], [6.71, 0.311, 22.032], [7.89, 5.618, 20.205], [6.437, 5.57, 15.314], [9.254, 0.915, 16.662], [-0.015, 3.812, 23.424], [3.582, 7.601, 19.384], [2.574, 5.564, 22.319], [1.129, 5.565, 23.843], [9.241, 0.316, 21.834], [8.119, 0.164, 18.228], [3.988, 7.31, 21.835], [6.382, 2.058, 23.845], [4.053, 0.14, 19.789], [1.292, 3.519, 16.713], [0.116, 1.111, 18.564], [9.277, 0.1, 19.733], [5.273, 1.373, 18.934], [1.915, 6.253, 19.941], [10.069, 6.325, 18.59], [8.771, 2.885, 17.394], [-0.015, 7.312, 23.416], [8.275, 2.056, 20.202], [1.456, 7.312, 22.024], [3.94, 9.06, 23.791], [7.824, 9.061, 22.311], [0.1, 7.322, 20.13], [5.007, 6.176, 19.491], [6.708, 7.311, 22.024], [1.131, 9.059, 23.841], [1.268, 5.417, 17.93], [9.189, 9.063, 23.787], [3.938, 5.565, 23.797], [6.697, 7.97, 17.804], [0.18, 9.064, 19.313], [4.866, 3.786, 19.463], [6.109, 10.142, 17.454], [8.622, 7.826, 15.992], [10.073, 1.686, 14.993], [6.7, 0.926, 13.937], [0.849, 4.393, 14.008], [6.938, 4.644, 13.368], [0.436, 5.758, 11.577], [1.544, 9.504, 12.991], [2.679, 1.499, 14.558], [3.531, 6.669, 14.918], [2.934, 4.147, 18.482], [6.778, 4.142, 18.292], [5.29, 7.886, 11.59], [6.697, 2.946, 14.943]]}, "run_times": ["melt and quench of 2 cells with the learned potential PET-MAD, 64 runs (160 atoms): 1,997 to 6,272 s each on 4 vCPUs (AMD EPYC, Intel Xeon).", "r²SCAN relaxation in VASP, 124 runs (160 atoms): 859 to 5,820 s each on 16 vCPUs (AMD EPYC, Intel Xeon).", "HSE06 single point in VASP, 4 runs (160 atoms): 1,174 to 1,704 s each on 16 vCPUs (AMD EPYC).", "r²SCAN relaxation in VASP, with no result as it passed its time limit: 24,004 s on 16 vCPUs (AMD EPYC)."]}